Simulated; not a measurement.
{"conductor": "RuAl (CsCl type)", "boundary": "Σ3 (111)[1-10] symmetric tilt boundary", "disorientation_deg": 60.0, "guest": "Ti in place of Ru", "series": ["The resistance that guests add to the Σ3 (111)[1-10] symmetric tilt boundary of RuAl (CsCl type)", "The resistance that Ti adds to conductors' grain boundaries"], "method": "Landauer transmission at zero bias between two semi-infinite perfect crystals, from plane-wave PAW DFT in our DFT code, in r²SCAN, PBEsol and LAK (the meta-GGA of Lebeda, Aschebrock and Kümmel), all on one structure. The junction's potential comes from a slab of 55 atoms, with about 15 Å or more of each crystal, k-points that span 38 Å or more, a Gaussian smearing of 0.1 eV and no search for lower electronic states. Each crystal's potential comes from a bulk run of its own. The plane waves fade out smoothly around 450 eV in r²SCAN, 360 eV in PBEsol and 570 eV in LAK. The conductance per area, G, is averaged over the electrons' energies at 300 K, with the atoms at rest, and is summed over 1,322 inequivalent k-points in r²SCAN, which the program refined. With G₁ and G₂ the perfect crystals' ballistic conductances, the specific resistance is 1/G − (1/G₁ + 1/G₂)/2, a formula that takes the arriving electrons' directions to be randomised. 1 fΩ m² is 10⁻¹⁵ Ω m². Those sizes and methods are of the cell with 6.49 guests per nm². The clean boundary has the same cutoffs, in its own repeat.", "structure_found_by": "The clean boundary is flat, ordered and at 0 K. 1,140 trials on interatomic potentials, ranked by the learned potential PET-MAD, proposed its forms, at the crystal's own composition. r²SCAN relaxed the best in a periodic bicrystal, whose boundaries are about 12 Å apart, and this is the lowest that ended soundly, or the simplest that ties with it. It was then set between two perfect crystals at r²SCAN's lattice, which were held at the offset of that bicrystal's grains, and r²SCAN relaxed the 19 Å between them again, in a slab with about 7 Å or more of each. At 1.62 guests per nm², a learned potential proposed the guest's sites, r²SCAN relaxed 2 of them, and the lowest sound one was taken. Each denser cell starts from that site in a smaller repeat, with no new search, so it needn't be the lowest form at its coverage, and whether it would form wasn't calculated. Every cell was relaxed as a bicrystal with guests at one of its two boundaries, whose grains could part and slide, and then between perfect crystals as the clean one was. The guests are an ordered array, and not a random one. The dilute guest had no moment over 0.1 μB, so no cell has spin.", "tests": "On 15 ordered grain boundaries in 11 conductors, 25 Å of each crystal in the slab changed the resistance by at most 0.5%. Relaxing a region about 10 Å thicker around each of those boundaries changed its resistance by at most 2%. As a second code, SIESTA with TBtrans repeated 200 of our smaller ordered boundaries in PBEsol, on the same structures and by the same formula. Of those, 95 had a guest, and 183 were drawn at random. It gave no result on 2 more. Our DFT code's whole resistance differed from SIESTA's by a median 1.3%, and by at most 20%. In seven null tests, in which the guest was the host's own atom in a shaken supercell, the resistance came within 1.5% of the clean boundary's, and our margin for a real change is twice that. Without the refined run, what the guests add in the main method moved by a median 0.2% of the clean boundary's resistance, and by at most 3%, in 51 cells of 19 cases. A null test at copper's coherent twin was then 3.6% off, so without that run the margin is 7% at a boundary that reflects under a tenth.", "lab_check": "We found no usable measurement of what a known amount of an impurity adds to a boundary's resistance. On elemental metals' clean boundaries this method missed its lab check, as in earlier studies, since real polycrystals resisted up to several times as much.", "the_dilute_site": {"about": "In r²SCAN, PBEsol and RPBE, on r²SCAN's structures, scaled to each method's lattice, at a fixed length and at 0 K. A negative energy favours the boundary over the guest's lowest such site in the bulk. In 20 tests, twice the area moved such an energy by about 0.04 eV on average (3 to 6% of the mean size), and by 0.2 eV at most. The lab check above isn't of these energies.", "sort": "in place of Ru", "distance_from_the_boundary's_plane_A": 1.17}, "by_coverage": [{"guests_per_nm2": 1.62, "guests'_spacing_along_their_rows_and_between_those_A": [8.4, 7.3], "doubts": ["Some of these results are doubtful; see the notes after them."], "results": {"r²SCAN": {"specific_resistance_fOhm_m2": 1.8, "conductance_per_fOhm_m2": 0.397, "perfect_crystal's_ballistic_conductance_per_fOhm_m2": 1.39, "percent_of_channels_reflected": 71.4, "program's_estimate_of_the_k_sum's_error_in_the_conductance_percent": 0.5}, "PBEsol": {"specific_resistance_fOhm_m2": 1.78, "conductance_per_fOhm_m2": 0.3991, "perfect_crystal's_ballistic_conductance_per_fOhm_m2": 1.38, "percent_of_channels_reflected": 71.1, "program's_estimate_of_the_k_sum's_error_in_the_conductance_percent": 0.5}, "LAK": {"specific_resistance_fOhm_m2": 1.85, "conductance_per_fOhm_m2": 0.3891, "perfect_crystal's_ballistic_conductance_per_fOhm_m2": 1.39, "percent_of_channels_reflected": 71.9, "program's_estimate_of_the_k_sum's_error_in_the_conductance_percent": 0.7}}, "clean_boundary's_specific_resistance_fOhm_m2": {"r²SCAN": 1.5, "PBEsol": 1.5, "LAK": 1.53}, "added_resistance_fOhm_m2": {"r²SCAN": 0.3, "PBEsol": 0.29, "LAK": 0.32}, "added_as_percent_of_the_clean": {"r²SCAN": 20, "PBEsol": 19, "LAK": 21}, "agreement": "All 3 methods with a value have it raise the resistance, by 19% to 21%.", "in_r²SCAN": {"guest's_neighbours_within_1.25_times_its_shortest_bonds_A": {"Ru": [2.27, 2.67, 2.67, 2.67], "Al": [2.65, 2.71, 2.71, 2.71, 2.8, 2.8, 2.8]}, "widening_over_the_clean_boundary_A": 0.02, "grains'_slide_from_the_start_A": 0.0, "largest_change_in_a_distance_under_3.5_A_from_the_start_A": 0.01, "guest's_Bader_charge_e": 1.18}, "notes_on_the_results": {"doubts": ["In r²SCAN and PBEsol and LAK this cell or the clean one lacks the second, refined self-consistent run, so their difference is less sure."]}}, {"guests_per_nm2": 3.24, "guests'_spacing_along_their_rows_and_between_those_A": [4.2, 7.3], "doubts": ["Some of these results are doubtful; see the notes after them."], "results": {"r²SCAN": {"specific_resistance_fOhm_m2": 2.26, "conductance_per_fOhm_m2": 0.335, "perfect_crystal's_ballistic_conductance_per_fOhm_m2": 1.39, "percent_of_channels_reflected": 75.9, "program's_estimate_of_the_k_sum's_error_in_the_conductance_percent": 0.8}, "PBEsol": {"specific_resistance_fOhm_m2": 2.2, "conductance_per_fOhm_m2": 0.3425, "perfect_crystal's_ballistic_conductance_per_fOhm_m2": 1.39, "percent_of_channels_reflected": 75.3, "program's_estimate_of_the_k_sum's_error_in_the_conductance_percent": 0.8}, "LAK": {"specific_resistance_fOhm_m2": 2.35, "conductance_per_fOhm_m2": 0.3255, "perfect_crystal's_ballistic_conductance_per_fOhm_m2": 1.39, "percent_of_channels_reflected": 76.6, "program's_estimate_of_the_k_sum's_error_in_the_conductance_percent": 0.8}}, "clean_boundary's_specific_resistance_fOhm_m2": {"r²SCAN": 1.5, "PBEsol": 1.5, "LAK": 1.53}, "added_resistance_fOhm_m2": {"r²SCAN": 0.76, "PBEsol": 0.7, "LAK": 0.82}, "added_as_percent_of_the_clean": {"r²SCAN": 51, "PBEsol": 47, "LAK": 54}, "agreement": "All 3 methods with a value have it raise the resistance, by 47% to 54%.", "in_r²SCAN": {"guest's_neighbours_within_1.25_times_its_shortest_bonds_A": {"Ru": [2.24, 2.72, 2.72, 2.79], "Al": [2.68, 2.68, 2.7, 2.72, 2.77, 2.77, 2.8]}, "widening_over_the_clean_boundary_A": 0.05, "grains'_slide_from_the_start_A": 0.09, "largest_change_in_a_distance_under_3.5_A_from_the_start_A": 0.12, "guest's_Bader_charge_e": 1.17}, "notes_on_the_results": {"doubts": ["In r²SCAN and PBEsol and LAK this cell or the clean one lacks the second, refined self-consistent run, so their difference is less sure."]}}, {"guests_per_nm2": 6.49, "guests'_spacing_along_their_rows_and_between_those_A": [4.2, 3.7], "doubts": ["Some of these results are doubtful; see the notes after them."], "results": {"r²SCAN": {"specific_resistance_fOhm_m2": 5.14, "conductance_per_fOhm_m2": 0.1707, "perfect_crystal's_ballistic_conductance_per_fOhm_m2": 1.39, "percent_of_channels_reflected": 87.7, "program's_estimate_of_the_k_sum's_error_in_the_conductance_percent": 0.8}, "PBEsol": {"specific_resistance_fOhm_m2": 4.52, "conductance_per_fOhm_m2": 0.1908, "perfect_crystal's_ballistic_conductance_per_fOhm_m2": 1.38, "percent_of_channels_reflected": 86.2, "program's_estimate_of_the_k_sum's_error_in_the_conductance_percent": 0.8}, "LAK": {"specific_resistance_fOhm_m2": 5.65, "conductance_per_fOhm_m2": 0.157, "perfect_crystal's_ballistic_conductance_per_fOhm_m2": 1.39, "percent_of_channels_reflected": 88.7, "program's_estimate_of_the_k_sum's_error_in_the_conductance_percent": 0.6}}, "clean_boundary's_specific_resistance_fOhm_m2": {"r²SCAN": 1.5, "PBEsol": 1.5, "LAK": 1.53}, "added_resistance_fOhm_m2": {"r²SCAN": 3.64, "PBEsol": 3.02, "LAK": 4.12}, "added_as_percent_of_the_clean": {"r²SCAN": 242, "PBEsol": 202, "LAK": 270}, "agreement": "All 3 methods with a value have it raise the resistance, by 202% to 270%.", "in_r²SCAN": {"guest's_neighbours_within_1.25_times_its_shortest_bonds_A": {"Ru": [2.23, 2.78, 2.78, 2.78], "Al": [2.7, 2.7, 2.7, 2.75, 2.76, 2.76, 2.81]}, "widening_over_the_clean_boundary_A": 0.17, "grains'_slide_from_the_start_A": 0.01, "largest_change_in_a_distance_under_3.5_A_from_the_start_A": 0.15, "guest's_Bader_charge_e": 1.2}, "notes_on_the_results": {"doubts": ["In r²SCAN and PBEsol and LAK this cell or the clean one lacks the second, refined self-consistent run, so their difference is less sure."]}}], "the_boundary": {"about": "In r²SCAN, for the clean boundary in the periodic bicrystal. A bond joins unlike atoms within 3.23 Å. An atom is disturbed if its neighbours lie, as a root mean square, over a tenth of the shortest bond from their places in either grain.", "lattice_constants_A": [2.983, 2.983, 2.983], "energy_J_m2": 1.557, "excess_volume_A3_per_A2": 0.43, "repeat's_area_A2": 15.4, "the_boundary's_plane_is": "a mirror", "disturbed_atoms_per_nm2": 32.4, "net_bonds_missing_per_nm2": 13.0, "shortest_distances_A": {"bicrystal": {"Al–Al": 2.92, "Al–Ru": 2.49, "Ru–Ru": 2.32}, "bulk": {"Al–Al": 2.98, "Al–Ru": 2.58, "Ru–Ru": 2.98}}}, "structure_at_6.49_guests_per_nm2": {"guest's_place_among_the_atoms_between_counted_from_0": 9, "repeat_in_the_plane_A": [[4.2186, 0.0, 0.0], [2.1093, 3.6535, 0.0]], "lower_crystal": {"fills_the_heights_below_A": 3.211, "vectors_A": [[-2.1093, 3.6535, 0.0], [-4.2186, 0.0, 0.0], [-2.1093, 1.2178, 1.7223]], "atoms_A": [["Ru", 2.108, 0.002, 6.225], ["Al", 2.108, 0.002, 8.808]]}, "atoms_between_A": [["Al", 2.108, 0.002, 3.646], ["Ru", 2.108, 2.438, 4.499], ["Al", 4.218, 1.22, 5.37], ["Ru", 2.108, 0.002, 6.242], ["Al", 2.108, 2.438, 7.089], ["Ru", 4.218, 1.22, 7.999], ["Al", 2.108, 0.003, 8.722], ["Ru", 2.108, 2.44, 10.182], ["Al", 4.217, 1.222, 10.368], ["Ti", 2.108, 0.004, 11.529], ["Al", 2.108, 2.44, 12.817], ["Ru", 2.108, 0.003, 13.759], ["Al", 4.218, 1.222, 14.565], ["Ru", 2.108, 2.44, 15.297], ["Al", 2.108, 0.004, 16.381], ["Ru", 4.218, 1.222, 17.129], ["Al", 2.108, 2.44, 17.984], ["Ru", 2.108, 0.004, 18.906], ["Al", 4.218, 1.222, 19.718], ["Ru", 2.108, 2.44, 20.599], ["Al", 2.108, 0.004, 21.475]], "upper_crystal": {"fills_the_heights_above_A": 21.893, "vectors_A": [[2.1093, -3.6535, 0.0], [4.2186, 0.0, 0.0], [2.1093, -1.2178, 1.7223]], "atoms_A": [["Ru", 2.108, 0.004, 18.879], ["Al", 2.108, 0.004, 21.462]]}}, "run_times": ["r²SCAN relaxation between two leads, in our DFT code, 2 runs (37 atoms): 12 to 98 s each on 16 vCPUs (AMD EPYC, AMD EPYC 9755).", "r²SCAN relaxation of a bicrystal and its third vector, in our DFT code (112 atoms): 14 s on one H100.", "r²SCAN relaxation of a bicrystal and its third vector, in our DFT code (112 atoms): 30 s on 32 vCPUs (Intel Xeon).", "r²SCAN relaxation between two leads, in our DFT code, 2 runs (74 to 148 atoms): 11 to 17 s each on one H100.", "r²SCAN transmission in our DFT code, 2 runs (110 to 220 atoms): 80 to 222 s each on one H100.", "PBEsol transmission in our DFT code, 2 runs (110 to 220 atoms): 61 to 170 s each on one H100.", "LAK transmission in our DFT code, 2 runs (110 to 220 atoms): 81 to 284 s each on one H100.", "r²SCAN transmission in our DFT code, 2 runs (55 atoms): 186 to 844 s each on 16 vCPUs (AMD EPYC, Intel Xeon).", "PBEsol transmission in our DFT code, 2 runs (55 atoms): 139 to 800 s each on 16 vCPUs (Intel Xeon 6975P-C).", "LAK transmission in our DFT code, 2 runs (55 atoms): 338 to 1,475 s each on 16 vCPUs (AMD EPYC 9755, Intel Xeon).", "r²SCAN relaxation of a bicrystal and its third vector, in our DFT code, 4 runs (28 to 56 atoms): 13 to 63 s each on 16 vCPUs (AMD EPYC, Intel Xeon)."]}